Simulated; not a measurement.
{"formula": "Fe6AlB2", "space_group": "Immm", "property": "plasma frequency and Fermi velocity", "method": {"name": "r²SCAN", "program": "The DFT code and BoltzTraP2 26.3.1", "known_error": "In our tests on 28 metals, its plasma frequencies missed the measured ones by 13% in the median and were mostly too high, most of all in the magnets Fe and FeSn, at 1.7 and 2.6 times the measured."}, "notes": ["BoltzTraP2 interpolated the bands from 1331 irreducible k-points. The sums over the Fermi surface are at 300 K, without spin–orbit coupling. The plasma frequency is Drude's, unscreened. All electrons are taken to have one mean free path λ, which isn't calculated. Correlations that make electrons heavier are left out.", "These are the figures of the magnetic order that is given, and can change much with that order.", "The remaining notes are on the crystal's structure and ground state.", "r²SCAN puts the magnetic metals Cr, Fe and Co too low in energy beside many of their compounds, so one that has been made can seem unstable, most of all where that element is among its competing phases.", "r²SCAN can give a metal moments that are too large, or that the real one lacks, and can choose the wrong order."], "values": {"plasma_frequency_eV": 2.85, "rms_fermi_velocity_1e5_m_per_s": 2.57, "resistivity_times_mean_free_path_1e-16_ohm_m2": 18.8, "lowest_plasma_frequency_eV": 2.77, "highest_plasma_frequency_eV": 2.96, "resistivity_times_mean_free_path_along_best_axis_1e-16_ohm_m2": 18.6, "resistivity_times_mean_free_path_along_worst_axis_1e-16_ohm_m2": 19.1, "spin_polarisation_of_current_percent": 48}, "structure": {"cell": {"a": 6.709, "b": 7.091, "c": 7.815}, "sites": [["Fe", "8l", 0, 0.2197, 0.2476], ["Fe", "8m", 0.2996, 0, 0.3184], ["Fe", "8n", 0.2916, 0.2004, 0], ["Al", "2a", 0, 0, 0], ["Al", "2c", 0.5, 0.5, 0], ["B", "4g", 0, 0.36, 0], ["B", "4j", 0.5, 0, 0.1109]], "relaxed_in": "r²SCAN", "starting_structure": "a calculated one from the Alexandria database"}, "ground_state": {"method": "r²SCAN", "program": "dft", "energy_above_hull_meV_per_atom": 89, "magnetic_order": "ferromagnetic"}, "notes_on_the_results": {"notes": ["The plasma frequency is 2.96 eV along b, 2.81 along c and 2.77 along a, with a root mean square of 2.85.", "The resistivity times λ is 18.6 × 10⁻¹⁶ Ω m² along c, 18.6 along a and 19.1 along b, with a harmonic mean of 18.8.", "The mean plasma frequency is 2.45 eV for the majority spin and 1.45 eV for the minority spin, which add in squares. In these sums the two spins have 0.14 and 0.34 states per eV and atom, with root-mean-square velocities of 4.08 and 1.56 × 10⁵ m/s. With one relaxation time, the current's spin polarisation is 48%, in favour of the majority spin."]}, "run_times": {"this_property": ["r²SCAN single point with band energies, 15 runs (18 atoms, 500 k-points, spin-polarised): from 31 s (bands at 74 k-points) to 83 s (bands at 267 k-points) on 16 vCPUs, summing to 13 min.", "BoltzTraP2, band interpolation and Boltzmann transport, 4 runs (18 atoms, 16 bands): from 8 s (476 irreducible k-points) to 23 s (1,331 irreducible k-points) on 4 vCPUs (AMD EPYC), summing to 54 s.", "Together these used 3.4 vCPU-hours."]}}